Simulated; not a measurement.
{"formula": "CoNi2PdAl4", "space_group": "R-3m", "property": "Bader charges", "method": {"name": "r²SCAN, with Bader's analysis of the density", "program": "our DFT code", "known_error": "In our tests on over 100 crystals, our DFT code's and VASP's mean charges of an element differed by 0.01 e in the median, and by about 0.3 e at most, in perchlorates, where our DFT code's match a calculation with all the electrons."}, "notes": ["A Bader charge is not an oxidation state: in a salt it's usually smaller, and in an alloy it also counts how the atoms share the space.", "Our own script averages the atoms' charges, and gives any maximum of the density on a bond between two like atoms of a non-metal or metalloid to those atoms.", "Electrons between the atoms, as in an electride, count as an atom's unless the density has a maximum there.", "The remaining notes are on the crystal's structure and ground state.", "r²SCAN puts the magnetic metals Cr, Fe and Co too low in energy beside many of their compounds, so one that has been made can seem unstable, most of all where that element is among its competing phases.", "r²SCAN can give a metal moments that are too large, or that the real one lacks, and can choose the wrong order."], "structure": {"cell": {"a": 4.116, "c": 20.277}, "sites": [["Co", "3a", 0, 0, 0], ["Ni", "6c", 0, 0, 0.252], ["Pd", "3b", 0, 0, 0.5], ["Al", "6c", 0, 0, 0.1209], ["Al", "6c", 0, 0, 0.3722]], "relaxed_in": "r²SCAN", "starting_structure": "a calculated one from the Alexandria database"}, "values": {"mean_charges_e": {"Co": -1.95, "Ni": -1.6, "Pd": -2.28, "Al": 1.86}, "mean_basin_volumes_Å3": {"Co": 18.5, "Ni": 17.2, "Pd": 22.4, "Al": 6.0}}, "ground_state": {"method": "r²SCAN", "program": "our DFT code", "energy_above_hull_meV_per_atom": 45, "magnetic_order": "antiferromagnetic"}, "run_times": {"this_property": ["Our DFT code, r²SCAN single point with Bader charges (16 atoms, 432 k-points, spin-polarised): 31 s on 16 vCPUs (AMD EPYC)."]}}